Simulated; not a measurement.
{"formula": "C13H16N2O6", "space_group": "P-1", "property": "relaxed structure and formation energy", "method": {"name": "r²SCAN+rVV10", "program": "dft", "known_error": "On molecular and organic crystals with hydrogen in our tests, none with a Hubbard U, it put 14 formation energies 0.1 eV per atom below their measured enthalpies, and made volumes 5% too small, on average. Its competing phases and elements may have used any of our builds. Put on one zero, their energies agreed within 0.13 meV per atom in nine of ten, but about one magnetic run in fifty ended in another state."}, "notes": ["The hull is built from a list of measured and predicted phases of these elements, in the same method. Most of those were relaxed by a learned potential and then loosely by DFT, which in a few left the potential's cell as it was.", "The formation energy leaves out zero-point energy, which matters with so much hydrogen.", "The cohesive energy is relative to free atoms, and not to free molecules.", "An organic compound can lie far above the hull and still keep, since its bonds change only over high barriers.", "The groups are judged by their atoms' distances, and leave out bonds to metals.", "A label such as C1 counts that element's sites, in the structure's order.", "The formation energy is relative to graphite, H₂ molecules, O₂ molecules and N₂ molecules.", "Our list of phases has no other structure of this formula, so none was compared.", "In a crystal of molecules, the gap in r²SCAN+rVV10 was typically 35 to 45% narrower than by G₀W₀ in our tests."], "values": {"formation_energy_eV_per_atom": -0.272, "energy_above_hull_meV_per_atom": 311, "cohesive_energy_eV_per_atom": 4.71, "band_gap_eV": 3.37, "gap_is_direct": false, "least_direct_gap_eV": 3.41, "density_g_per_cm3": 1.5, "volume_Å3_per_atom": 8.84, "magnetic_order": "none", "covalent_groups_of_non_metals_per_formula_unit": {"C13H16N2O6": 1}, "dimensions_of_bonding": 0, "is_polar": false, "nearest_neighbours_Å": {"C–H": 1.09, "C–O": 1.21, "C–N": 1.28, "O–N": 1.37}, "neighbours": {"C1 and C5": "1 H at 1.09 Å, 1 O at 1.46 to 1.47 Å and 2 C at 1.53 to 1.54 Å", "C2 and C13": "2 O at 1.21 to 1.33 Å (125° apart) and 1 C at 1.47 to 1.48 Å", "C3 and C8": "1 H at 1.09 Å and 3 C at 1.50 to 1.55 Å", "C4 and C9": "1 N at 1.28 Å and 2 C at 1.47 to 1.50 Å", "C6 and C11": "2 H at 1.09 Å (108° apart), 1 O at 1.46 Å and 1 C at 1.50 Å (O–C–C 107 to 108°)", "C7": "2 H at 1.09 Å (108° apart) and 2 C at 1.54 and 1.55 Å (C–C–C 105°)", "C10 and C12": "3 H at 1.09 Å and 1 C at 1.50 Å", "H1, H2, H3, H4, H5, H6, H7, H8, H9, H10, H11, H12, H13, H14, H15 and H16": "1 C at 1.09 Å", "O1 and O4": "1 N at 1.37 Å and 1 C at 1.46 to 1.47 Å (N–O–C 109°)", "O2 and O5": "1 C at 1.21 Å", "O3 and O6": "2 C at 1.33 to 1.46 Å (115 to 116° apart)", "N1 and N2": "1 C at 1.28 Å and 1 O at 1.37 Å (C–N–O 110°)"}, "lowest_mixture_of_other_formulas": [{"formula": "C", "share_of_atoms": 0.338}, {"formula": "H2O", "space_group": "R-3", "share_of_atoms": 0.243, "formation_energy_eV_per_atom": -1.067, "structure_is_from": "the Materials Project"}, {"formula": "(NH4)2CO3·H2O", "space_group": "Pnma", "share_of_atoms": 0.23, "formation_energy_eV_per_atom": -0.855, "structure_is_from": "OQMD"}, {"formula": "NH3·H2O", "space_group": "Pbca", "share_of_atoms": 0.189, "formation_energy_eV_per_atom": -0.675}], "energy_above_that_mixture_meV_per_atom": 311}, "structure": {"cell": {"a": 8.209, "b": 8.845, "c": 10.775, "alpha": 69.28, "beta": 79.95, "gamma": 63.43}, "sites": [["C", "2i", 0.0351, 0.1415, 0.1122], ["C", "2i", 0.0302, 0.764, 0.4588], ["C", "2i", 0.0252, 0.272, 0.2838], ["C", "2i", 0.0731, 0.7648, 0.5861], ["C", "2i", 0.0918, 0.7414, 0.8041], ["C", "2i", 0.1826, 0.2593, 0.6467], ["C", "2i", 0.2183, 0.1232, 0.2814], ["C", "2i", 0.2304, 0.085, 0.1508], ["C", "2i", 0.2837, 0.2065, 0.0317], ["C", "2i", 0.3486, 0.298, 0.6101], ["C", "2i", 0.3599, 0.6325, 0.112], ["C", "2i", 0.3796, 0.4792, 0.2364], ["C", "2i", 0.4609, 0.2167, 0.0156], ["H", "2i", 0.0021, 0.9651, 0.8808], ["H", "2i", 0.0248, 0.4038, 0.2501], ["H", "2i", 0.0723, 0.3557, 0.6885], ["H", "2i", 0.1862, 0.6128, 0.8656], ["H", "2i", 0.2327, 0.0034, 0.364], ["H", "2i", 0.213, 0.1266, 0.717], ["H", "2i", 0.2487, 0.4711, 0.2631], ["H", "2i", 0.3214, 0.9462, 0.1612], ["H", "2i", 0.2516, 0.7569, 0.1218], ["H", "2i", 0.3252, 0.1606, 0.2885], ["H", "2i", 0.3167, 0.4312, 0.5399], ["H", "2i", 0.3338, 0.612, 0.0247], ["H", "2i", 0.4005, 0.2904, 0.6998], ["H", "2i", 0.4186, 0.5004, 0.3184], ["H", "2i", 0.4556, 0.2022, 0.566], ["H", "2i", 0.4819, 0.3534, 0.2244], ["O", "2i", 0.022, 0.2515, 0.9725], ["O", "2i", 0.1149, 0.7905, 0.3553], ["O", "2i", 0.1172, 0.2685, 0.5257], ["O", "2i", 0.2025, 0.8252, 0.7109], ["O", "2i", 0.4141, 0.8893, 0.9095], ["O", "2i", 0.4678, 0.3509, 0.9107], ["N", "2i", 0.168, 0.2951, 0.9378], ["N", "2i", 0.1914, 0.8225, 0.5865]], "relaxed_in": "r²SCAN+rVV10", "before_relaxation": {"source": "a measured one from the Crystallography Open Database", "space_group": "P-1", "cell": {"a": 8.35, "b": 9.258, "c": 10.932, "alpha": 69.58, "beta": 79.79, "gamma": 65.48}, "sites": [["C", "2i", 0.0161, 0.165, 0.1148], ["C", "2i", 0.0172, 0.7742, 0.4554], ["C", "2i", 0.0253, 0.2744, 0.2882], ["C", "2i", 0.0653, 0.7685, 0.5808], ["C", "2i", 0.0965, 0.732, 0.7967], ["C", "2i", 0.2012, 0.2414, 0.646], ["C", "2i", 0.207, 0.1384, 0.2768], ["C", "2i", 0.2086, 0.1065, 0.148], ["C", "2i", 0.2658, 0.2186, 0.029], ["C", "2i", 0.3583, 0.2767, 0.6124], ["C", "2i", 0.3695, 0.6388, 0.1163], ["C", "2i", 0.3819, 0.4966, 0.2339], ["C", "2i", 0.4461, 0.2208, 0.0092], ["H", "2i", 0.016, 0.9296, 0.8737], ["H", "2i", 0.03, 0.3851, 0.2635], ["H", "2i", 0.1152, 0.3189, 0.6892], ["H", "2i", 0.1697, 0.6193, 0.8481], ["H", "2i", 0.2233, 0.0375, 0.3498], ["H", "2i", 0.2286, 0.1292, 0.7059], ["H", "2i", 0.2704, 0.4848, 0.2532], ["H", "2i", 0.2745, 0.9887, 0.1543], ["H", "2i", 0.28, 0.7405, 0.1299], ["H", "2i", 0.3, 0.1761, 0.2752], ["H", "2i", 0.3305, 0.3883, 0.554], ["H", "2i", 0.338, 0.6217, 0.0427], ["H", "2i", 0.4059, 0.2663, 0.6902], ["H", "2i", 0.4127, 0.5151, 0.306], ["H", "2i", 0.4436, 0.1992, 0.5705], ["H", "2i", 0.4706, 0.3968, 0.2193], ["O", "2i", 0.0021, 0.2715, 0.9797], ["O", "2i", 0.0954, 0.8057, 0.3519], ["O", "2i", 0.1282, 0.2566, 0.5285], ["O", "2i", 0.2052, 0.8147, 0.7045], ["O", "2i", 0.4369, 0.8827, 0.9224], ["O", "2i", 0.4578, 0.3484, 0.9093], ["N", "2i", 0.1538, 0.3068, 0.9401], ["N", "2i", 0.1856, 0.8216, 0.5793]]}}, "measured": ["Measured at an unlisted temperature: a = 8.350 Å, b = 9.258 Å, c = 10.932 Å, α = 69.58°, β = 79.79° and γ = 65.48° (Frey et al., Zeitschrift für Kristallographie - New Crystal Structures 219, 287, 2004; COD 8100120). The relaxed volume is 9.1% smaller. In the measured cell, the relaxed fractional coordinates put every atom but H within 0.24 Å of its measured place, and every H within 0.42 Å. A measured place of H is often rough, above all where it was found with X-rays, which hardly see H and put it too near the atom that it is bonded to."], "notes_on_the_results": {"notes": ["DFT reaches this structure both by itself and after a learned potential has taken the relaxation's first steps. No distortion of lower symmetry was looked for, except any that an order of spins or orbitals brings, so the crystal may be unstable against one.", "Its volume ends 9% smaller than in the measured structure from which it began. The calculation leaves out thermal and zero-point expansion.", "The strongest bonds, judged by their lengths, form separate C₁₃H₁₆O₆N₂ groups, and the shortest contact between those is H–H at 2.18 Å. Between atoms other than H it is C–O at 3.03 Å.", "No moments survive from a start with parallel spins.", "The band gap is indirect, from the zone-boundary point k = (0, 0, 0.5) to the zone-boundary point k = (0, 0.5, 0.5). The least direct gap lies at a point near k = (0.13, 0.33, 0.42). Here k is in the reciprocal axes of the conventional cell."]}, "run_times": {"relaxation_and_ground_state": ["The learned potential PET-MAD, first guess at the structure, which DFT may not use (74 atoms): 41 s on 4 vCPUs (Intel Xeon).", "r²SCAN+rVV10 single point, 2 runs (74 atoms, 18 k-points, spin-polarised): 19 to 25 s each on 16 vCPUs (Intel Xeon).", "r²SCAN+rVV10 relaxation, 5 runs (74 atoms): from 8 s (12 k-points, 2 steps) to 97 s (18 k-points, 16 steps) on 16 vCPUs, summing to 2.9 min.", "r²SCAN+rVV10 single point with band energies, 2 runs (74 atoms, 18 k-points): 17 s (bands at 46 k-points) and 43 s (bands at 98 k-points) on 16 vCPUs (Intel Xeon).", "Together these used 77 vCPU-minutes."]}}